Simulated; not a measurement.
{"formula": "V12IrAl3", "space_group": "Pmmm", "property": "electric field gradients and quadrupole couplings", "method": {"name": "r²SCAN", "program": "dft", "known_error": "These runs use the DFT code's usual PAW data, as the ground state did."}, "notes": ["The gradients are for atoms at rest. Vzz is the tensor's principal value of largest size. A coupling is the size of eQVzz/h, for the isotope's tabulated quadrupole moment Q (Stone, IAEA, INDC(NDS)-0833, 2021). A site's number counts its element's sites in the structure's order.", "Spin–orbit coupling is left out, which can move the gradients at and beside Ir. In our tests it moved some heavy elements' by next to nothing, and Bi's in Bi₂Se₃ by over half.", "The gradients are those of the magnetic state, whose order, uneven filling of the orbitals or slight distortion can give a site a gradient or an asymmetry that the structure's symmetry forbids. Where it makes a site's atoms differ, the largest is given. An NQR line leaves out the hyperfine field of that order, which would split it."], "caution": "Some of these results are doubtful; see the notes after them.", "values": {"sites": {"V1": {"Vzz_1e21_V_per_m2": -2.32, "asymmetry": 0.09, "isotope": "51V", "quadrupole_coupling_size_MHz": 2.92, "highest_NQR_line_MHz": 0.626}, "V2": {"Vzz_1e21_V_per_m2": 5.34, "asymmetry": 0.02, "isotope": "51V", "quadrupole_coupling_size_MHz": 6.71, "highest_NQR_line_MHz": 1.44}, "V3": {"Vzz_1e21_V_per_m2": 4.01, "asymmetry": 0.68, "isotope": "51V", "quadrupole_coupling_size_MHz": 5.04, "highest_NQR_line_MHz": 1.03}, "V4": {"Vzz_1e21_V_per_m2": 1.18, "asymmetry": 0.81, "isotope": "51V", "quadrupole_coupling_size_MHz": 1.48, "highest_NQR_line_MHz": 0.294}, "V5": {"Vzz_1e21_V_per_m2": 3.18, "asymmetry": 0.31, "isotope": "51V", "quadrupole_coupling_size_MHz": 3.99, "highest_NQR_line_MHz": 0.847}, "Ir": {"Vzz_1e21_V_per_m2": -1.96, "asymmetry": 0.25, "Vzz_axis": "along a", "isotope": "191Ir", "quadrupole_coupling_size_MHz": 38.7, "highest_NQR_line_MHz": 19.5}, "Al1": {"Vzz_1e21_V_per_m2": -0.03}, "Al2": {"Vzz_1e21_V_per_m2": 0.08, "asymmetry": 0.31, "isotope": "27Al", "quadrupole_coupling_size_MHz": 0.273, "highest_NQR_line_MHz": 0.08}}}, "structure": {"cell": {"a": 4.769, "b": 4.752, "c": 9.585}, "sites": [["V", "2m", 0, 0.2517, 0], ["V", "2n", 0, 0.2439, 0.5], ["V", "2s", 0.5, 0, 0.1187], ["V", "2s", 0.5, 0, 0.3685], ["V", "4x", 0.2548, 0.5, 0.2471], ["Ir", "1f", 0.5, 0.5, 0], ["Al", "1h", 0.5, 0.5, 0.5], ["Al", "2q", 0, 0, 0.2501]], "relaxed_in": "r²SCAN", "starting_structure": "a calculated one from the Alexandria database"}, "ground_state": {"method": "r²SCAN", "program": "dft", "energy_above_hull_meV_per_atom": 66, "magnetic_order": "antiferromagnetic", "kind_of_order_is_decided_in_this_method": false}, "notes_on_the_results": {"notes": ["By Löwdin's projections in the DFT code, Ir's d orbitals hold 7.87 electrons, and dxy + dx²−y² − (dxz + dyz)/2 − dz² is 0.00, with z along the axis of Vzz. These counts move charge from anions to cations, so they compare only between sites with like neighbours, and to about 0.03 electron. A positive imbalance makes Vzz more positive, but uneven p orbitals, which aren't counted, often outweigh it.", "The gradient at Ir is less sure than the known error says.", "At V1, V2, V3, V4, V5, Al1 and Al2, a coarser mesh of k-points may change the gradient by up to a quarter, or by 0.04 × 10²¹ V/m² where it is small.", "At Al1 the asymmetry comes out as 0.10, and 27Al's coupling and highest NQR line as 0.102 and 0.031 MHz. Only Vzz is given as a value, and it shows only that the gradient is near zero, since in a metal so small a one may be mostly the k-mesh's noise.", "Where the asymmetry is near 1, Vzz's sign and axis say little.", "The remaining notes are on the crystal's structure and ground state.", "The magnetic order is undecided, since the lowest states are too close to rank with confidence. DFT often gives a metal weak moments that the real one lacks, so this one's may not be real."]}, "run_times": {"this_property": ["r²SCAN single point with electric field gradients (16 atoms, 900 k-points, spin-polarised): 11 min on 16 vCPUs (Intel Xeon).", "r²SCAN single point with electric field gradients on a coarser k-mesh as a check (16 atoms, 448 k-points, spin-polarised): 19 min on 4 vCPUs (Intel Xeon).", "r²SCAN single point (16 atoms, 448 k-points, spin-polarised): 3.5 min on 16 vCPUs (AMD EPYC).", "Together these used 5.0 vCPU-hours."]}}